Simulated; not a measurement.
{"formula": "Mg2RhGe2", "space_group": "P4/mbm", "property": "orbital make-up of the electronic states", "method": {"name": "r²SCAN, with Löwdin's projections of the states", "program": "our DFT code", "known_error": "In our tests on 61 crystals, our DFT code and VASP agreed within 0.05 eV on a centre and 1 point on a share nine times in ten, but another choice of orbitals often changes a share by 10 to 60% of itself, and typically moves a centre by 0.1 eV, or by 0.3 for an early metal's d and 0.7 for a metal's p."}, "notes": ["Our DFT code projects the states on free atoms' orbitals, made orthogonal by Löwdin's method, and our own script averages over energy, so counts and shares are approximate.", "A shell's centre is the mean energy of the middle 80% of its filled states, over all its element's atoms, and its marks are the means around their 10% and 90% points. Its count includes its share of the bonds, so a formally empty shell has one too.", "Energies are from the Fermi level, and states are counted down to −12 eV, or −17 for Ge 4s and Ge 4p. A shell may have gaps between its marks, so its centre is a mean and needn't be a level. Weight in a distant band can pull a mark far out, and the centre too.", "Densities of states are of both spins, and are converged to about 5%, except beside narrow peaks and in dips. Those at the Fermi level are averaged over about 0.1 eV, so beside a steep edge they take in its tail.", "The rest of the states lies in shells that aren't named, such as most elements' outer s, or in no orbital, as between the atoms. Most metals' empty p shells aren't projected on, so their neighbours' counts and shares take in part of that weight."], "structure": {"cell": {"a": 6.424, "c": 4.134}, "sites": [["Mg", "4g", 0.1755, 0.6755, 0], ["Rh", "2b", 0, 0, 0.5], ["Ge", "4h", 0.3641, 0.8641, 0.5]], "relaxed_in": "r²SCAN", "starting_structure": "a calculated one from the Alexandria database"}, "values": {"filled_shells": {"Rh 4d": {"electrons_per_atom": 8.5, "centre_eV": -2.38, "lower_mark_eV": -4.4, "upper_mark_eV": -1.0}, "Ge 4s": {"electrons_per_atom": 1.5, "centre_eV": -8.94, "lower_mark_eV": -11.2, "upper_mark_eV": -4.0}, "Ge 4p": {"electrons_per_atom": 3.5, "centre_eV": -3.22, "lower_mark_eV": -6.7, "upper_mark_eV": -0.7}}, "states_at_the_fermi_level_per_eV_per_atom": 0.18, "mean_states_per_eV_per_atom_in_ranges_from_the_fermi_level": {"−1.5 to 0 eV": 0.54, "−0.3 to 0 eV": 0.24, "0 to 0.3 eV": 0.15, "0 to 1.5 eV": 0.21}, "shares_at_the_fermi_level_percent": {"Ge 4p": 48, "Rh 4d": 38, "Ge 4s": 1, "the rest": 13}, "states_at_the_fermi_level_per_eV_per_atom_of_its_element": {"Rh 4d": 0.35, "Ge 4s": 0.005, "Ge 4p": 0.22}}, "ground_state": {"method": "r²SCAN", "program": "our DFT code", "energy_above_hull_meV_per_atom": 45, "magnetic_order": "none"}, "notes_on_the_results": {"notes": ["Within 1.5 eV of the Fermi level the density of states, per eV and atom and averaged over about 0.1 eV, is highest (0.88) at −1.30 eV. Within 1.5 eV of the Fermi level it is lowest (0.13) at +0.65 eV.", "The remaining notes are on the crystal's structure and ground state.", "Another structure of this formula, one from Alexandria in space group C2/m, lies 9 meV per atom below the crystal."]}, "run_times": {"this_property": ["Our DFT code, r²SCAN single point with density of states (10 atoms, 324 k-points, 1,600-point k-mesh for the density of states): 22 s on 16 vCPUs (Intel Xeon)."]}}